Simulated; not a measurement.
{"material": "ErS on 3C-SiC(110)", "family": "contacts to silicon carbide", "design": {"semiconductor": "3C-SiC", "face": "(110)", "contact": "ErS"}, "name": "ErS on 3C-SiC(110)", "semiconductor": "3C-SiC", "semiconductor_face": "(110)", "contact": "ErS", "contact_structure": "relaxed from COD 1527342", "contact_space_group": "Fm-3m", "spin": "none, so any magnetic order is left out", "terminating_element": null, "segregated_element": null, "method": "Periodic cells of alternating semiconductor and contact, each with two interfaces and its own orientation of the contact, which takes the strain. The learned potential PET-MAD chose each cell's endings and arrangement. Our DFT code then relaxed all but the semiconductor's middle in r²SCAN (PAW, 480 eV). A barrier joins r²SCAN's Fermi level to the bulk's HSE06 band edges through the electrostatic potential in that middle, with spin–orbit coupling in the valence edge. It and the interface energy are means of the cell's two interfaces. The interface energy is against the bulk semiconductor and the strained contact, whose strain energy is the learned potential's, at the chemical potentials given, which are in the middle of any range that is left free, and against the pure element for any added atoms. That with no reservoir has each cell at the potentials that favour it least, of those that the two crystals allow. A relaxation has settled once its forces are under 0.12 eV/Å and the next step promises under 0.03 eV, or once they are under 0.35 eV/Å and two steps have gained under 0.03 eV.", "check_against_measurements": {"summary": "This method failed its comparison with measurements on such contacts. Against 8 published barriers of cleanly laid or reacted contacts on bare 6H-SiC, it was 0.39 eV off (root mean square), and 0.18 eV too high on average. Seven more, on oxygen-covered 3C-SiC, were 0.71 eV too low. Over all 15, the difference between two contacts was 0.51 eV off, which is worse than the 0.41 eV of predicting none, and had the right sign in only 12 of 23 pairs that differ by 0.2 eV or more. Most compounds, and interface energies, are unchecked. The calculated gaps are 0.11 to 0.14 eV under the measured ones in Hara's thesis (Kyoto University). So these values are this method's, and aren't known to be a real contact's.", "properties": {}}, "known_limit": "Where our DFT code holds a lanthanide's 4f shell in the core, it uses pslibrary's PAW files with an added f projector. That projector was set by agreement with VASP, so a repeat in VASP isn't wholly independent.", "notes": ["with one cell, the barrier is that of the arrangement found, and another search could give a different one", "the 4f electrons of Er are held in the core, as for a trivalent atom", "every interface is clean and at 0 K; the search lets the outer 3 to 4 Å of each crystal mix, which for a reactive metal can take up most or all of the contact, as that may be only 11 Å thick", "the search is short and can miss the lowest arrangement, and the barriers have no image lowering or band bending", "the k-mesh is shifted to leave out the zone's centre, so states at a band's very edge aren't sampled; a negative barrier means that the Fermi level lies in the band, and its size is rough", "VASP supplied the band edges' small steps from the k-mesh to the true extrema, and the spin–orbit shift", "the learned potential was given Y in place of Er"], "electron_barrier_eV": 0.66, "hole_barrier_eV": 1.56, "hse06_band_gap_eV": 2.22, "interface_energy_J_per_m2": 2.03, "interface_energy_with_no_reservoir_J_per_m2": 2.47, "values_are": "means over the cells", "cells_without_a_result": 0, "barrier_standard_error_eV": 0.33, "barrier_standard_error_is": "from the difference between a cell's two interfaces", "chemical_potentials_against_the_elements_eV": {"Si": -0.36, "C": -0.36, "Er": -2.24, "S": -2.24}, "cells": [{"contact_face": "(110)", "contact_strains_percent": [-2.0, -2.0], "area_angstrom2": 40.2, "formula": "C41Er14S15Si41", "electron_barrier_eV": 0.66, "hole_barrier_eV": 1.56, "interface_energy_J_per_m2": 2.03, "rough_electron_barriers_at_the_semiconductors_upper_and_lower_faces_from_the_field_in_its_middle_eV": [0.99, 0.33], "k_mesh": [6, 4, 1], "largest_force_eV_per_angstrom": 0.079, "relaxation_settled": true, "thickest_mixed_layer_angstrom": 0.0, "contact_atoms": 29, "contact_atoms_over_3.6_angstrom_from_the_semiconductors": 22, "structure_from_the_learned_potential": {"lattice_angstrom": [[3.079, 4.354, 0.0], [-6.157, 4.354, 0.0], [1.345, 1.736, 38.41]], "species": ["S", "S", "Er", "Er", "S", "S", "Er", "S", "Er", "C", "C", "Si", "Si", "Si", "C", "Si", "Si", "C", "C", "Si", "C", "Si", "C", "Si", "C", "Si", "C", "Si", "C", "Si", "C", "Si", "C", "Si", "C", "Si", "C", "Si", "C", "Si", "C", "Si", "C", "Si", "C", "Si", "C", "Si", "C", "Si", "C", "Si", "C", "Si", "C", "Si", "C", "Si", "C", "Si", "C", "Si", "C", "Si", "C", "Si", "C", "Si", "C", "C", "Si", "Si", "C", "C", "Si", "C", "Si", "C", "Si", "C", "Si", "Si", "C", "Si", "C", "C", "Si", "Si", "Si", "C", "C", "Er", "Er", "S", "S", "Er", "Er", "S", "S", "Er", "Er", "S", "S", "Er", "Er", "S", "S", "Er", "Er", "S", "S"], "cartesian_positions_angstrom": [[0.562, 3.621, -14.576], [-2.59, 5.724, -14.564], [-0.979, 1.458, -14.211], [-4.127, 3.521, -14.204], [-2.37, 2.671, -12.406], [-5.8, 4.512, -12.306], [-3.748, 4.144, -10.494], [-1.442, 5.619, -10.364], [1.236, 4.412, -10.272], [-3.098, 7.646, -8.519], [0.057, 3.265, -8.483], [-1.532, 2.299, -8.444], [-4.6, 6.542, -8.412], [-1.57, 6.573, -8.408], [-3.116, 3.255, -8.411], [-0.01, 0.002, -6.981], [0.012, 4.353, -6.97], [-1.534, 1.098, -6.942], [-1.551, 5.419, -6.93], [-3.085, 4.335, -6.932], [-4.615, 5.419, -6.91], [-1.542, 6.53, -5.389], [-3.081, 3.262, -5.374], [-4.619, 6.537, -5.388], [-3.079, 7.625, -5.402], [-1.537, 2.18, -5.394], [0.001, 3.276, -5.396], [-3.079, 4.354, -3.848], [-1.539, 5.442, -3.848], [-6.157, 4.354, -3.848], [-4.618, 5.442, -3.848], [0.0, 4.354, -3.848], [-1.539, 1.088, -3.848], [-1.539, 6.531, -2.309], [-3.079, 3.265, -2.309], [-4.618, 6.531, -2.309], [-3.079, 7.619, -2.309], [-1.539, 2.177, -2.309], [0.0, 3.265, -2.309], [-3.079, 4.354, -0.77], [-1.539, 5.442, -0.77], [-6.157, 4.354, -0.77], [-4.618, 5.442, -0.77], [0.0, 4.354, -0.77], [-1.539, 1.088, -0.77], [-1.539, 6.531, 0.77], [-3.079, 3.265, 0.77], [-4.618, 6.531, 0.77], [-3.079, 7.619, 0.77], [-1.539, 2.177, 0.77], [0.0, 3.265, 0.77], [-3.079, 4.354, 2.309], [-1.539, 5.442, 2.309], [-6.157, 4.354, 2.309], [-4.618, 5.442, 2.309], [0.0, 4.354, 2.309], [-1.539, 1.088, 2.309], [-1.539, 6.531, 3.848], [-3.079, 3.265, 3.848], [-4.618, 6.531, 3.848], [-3.079, 7.619, 3.848], [-1.539, 2.177, 3.848], [0.0, 3.265, 3.848], [-3.077, 4.355, 5.383], [-1.54, 5.444, 5.383], [-6.156, 4.353, 5.397], [-4.616, 5.444, 5.384], [-0.003, 4.353, 5.392], [-1.54, 1.086, 5.399], [-3.072, 3.263, 6.912], [-1.537, 6.536, 6.922], [1.545, 2.176, 6.928], [-0.003, 3.252, 6.937], [-3.081, 7.627, 6.94], [-1.547, 2.165, 6.952], [-4.62, 5.435, 8.449], [-3.068, 4.361, 8.44], [-1.524, 5.438, 8.455], [0.003, 4.331, 8.468], [-1.555, 1.087, 8.526], [-0.008, 0.0, 8.518], [-1.555, 6.588, 9.979], [-3.078, 3.305, 9.975], [-4.508, 6.471, 10.018], [-3.067, 7.636, 10.023], [0.006, 3.167, 10.088], [-1.584, 2.156, 10.119], [-0.108, 4.565, 11.272], [-3.277, 4.607, 11.401], [-1.622, 5.534, 11.526], [1.342, 5.519, 11.713], [-2.997, 8.528, 12.269], [-3.114, 2.205, 13.344], [-4.23, 6.532, 13.893], [-1.224, 4.13, 14.125], [-2.789, 5.355, 15.861], [0.407, 3.115, 15.872], [-4.28, 3.145, 15.897], [-1.226, 0.999, 15.933], [-5.822, 4.238, 17.952], [-2.743, 2.067, 17.959], [-1.202, 4.243, 17.904], [-4.272, 6.409, 17.932], [0.34, 3.147, 19.956], [-2.744, 5.323, 19.961], [-4.283, 3.146, 19.925], [-1.206, 0.976, 19.923], [-2.75, 2.054, 21.903], [-5.819, 4.238, 21.89], [-4.276, 6.413, 22.055], [-1.21, 4.233, 22.06]]}, "structure_relaxed_in_r2scan": {"lattice_angstrom": [[3.079, 4.354, 0.0], [-6.157, 4.354, 0.0], [1.0, 2.119, 38.092]], "species": ["S", "S", "Er", "Er", "S", "S", "Er", "S", "Er", "C", "C", "Si", "Si", "Si", "C", "Si", "Si", "C", "C", "Si", "C", "Si", "C", "Si", "C", "Si", "C", "Si", "C", "Si", "C", "Si", "C", "Si", "C", "Si", "C", "Si", "C", "Si", "C", "Si", "C", "Si", "C", "Si", "C", "Si", "C", "Si", "C", "Si", "C", "Si", "C", "Si", "C", "Si", "C", "Si", "C", "Si", "C", "Si", "C", "Si", "C", "Si", "C", "C", "Si", "Si", "C", "C", "Si", "C", "Si", "C", "Si", "C", "Si", "Si", "C", "Si", "C", "C", "Si", "Si", "Si", "C", "C", "Er", "Er", "S", "S", "Er", "Er", "S", "S", "Er", "Er", "S", "S", "Er", "Er", "S", "S", "Er", "Er", "S", "S"], "cartesian_positions_angstrom": [[0.915, 3.266, -14.43], [-2.217, 5.368, -14.356], [-0.557, 1.056, -14.188], [-3.772, 3.184, -14.2], [-2.04, 2.145, -12.394], [-5.342, 4.341, -12.208], [-3.25, 3.686, -10.682], [-1.39, 5.58, -10.364], [1.331, 4.445, -10.325], [-3.138, 7.643, -8.538], [0.047, 3.266, -8.535], [-1.558, 2.247, -8.508], [-4.629, 6.72, -8.148], [-1.583, 6.606, -8.417], [-3.138, 3.284, -8.419], [-0.043, 0.016, -6.962], [-0.002, 4.374, -6.977], [-1.553, 1.114, -6.93], [-1.564, 5.434, -6.952], [-3.085, 4.338, -6.941], [-4.633, 5.408, -6.902], [-1.541, 6.529, -5.392], [-3.088, 3.271, -5.38], [-4.632, 6.548, -5.354], [-3.086, 7.623, -5.402], [-1.55, 2.185, -5.391], [-0.01, 3.281, -5.404], [-3.079, 4.354, -3.848], [-1.539, 5.442, -3.848], [-6.157, 4.354, -3.848], [-4.618, 5.442, -3.848], [0.0, 4.354, -3.848], [-1.539, 1.088, -3.848], [-1.539, 6.531, -2.309], [-3.079, 3.265, -2.309], [-4.618, 6.531, -2.309], [-3.079, 7.619, -2.309], [-1.539, 2.177, -2.309], [0.0, 3.265, -2.309], [-3.079, 4.354, -0.77], [-1.539, 5.442, -0.77], [-6.157, 4.354, -0.77], [-4.618, 5.442, -0.77], [0.0, 4.354, -0.77], [-1.539, 1.088, -0.77], [-1.539, 6.531, 0.77], [-3.079, 3.265, 0.77], [-4.618, 6.531, 0.77], [-3.079, 7.619, 0.77], [-1.539, 2.177, 0.77], [0.0, 3.265, 0.77], [-3.079, 4.354, 2.309], [-1.539, 5.442, 2.309], [-6.157, 4.354, 2.309], [-4.618, 5.442, 2.309], [0.0, 4.354, 2.309], [-1.539, 1.088, 2.309], [-1.539, 6.531, 3.848], [-3.079, 3.265, 3.848], [-4.618, 6.531, 3.848], [-3.079, 7.619, 3.848], [-1.539, 2.177, 3.848], [0.0, 3.265, 3.848], [-3.078, 4.355, 5.383], [-1.54, 5.444, 5.381], [-6.157, 4.353, 5.399], [-4.618, 5.443, 5.382], [-0.004, 4.353, 5.396], [-1.541, 1.086, 5.399], [-3.077, 3.265, 6.909], [-1.538, 6.535, 6.923], [1.544, 2.175, 6.929], [-0.003, 3.252, 6.941], [-3.082, 7.627, 6.94], [-1.549, 2.168, 6.954], [-4.621, 5.438, 8.446], [-3.072, 4.361, 8.438], [-1.527, 5.442, 8.453], [0.0, 4.342, 8.469], [-1.556, 1.09, 8.522], [-0.009, 0.003, 8.516], [-1.552, 6.591, 9.979], [-3.087, 3.314, 9.976], [-4.519, 6.471, 10.02], [-3.072, 7.633, 10.024], [0.004, 3.175, 10.093], [-1.591, 2.163, 10.118], [-0.11, 4.559, 11.288], [-3.275, 4.601, 11.418], [-1.62, 5.538, 11.53], [1.346, 5.521, 11.718], [-3.007, 8.501, 12.207], [-3.134, 2.209, 13.293], [-4.175, 6.605, 13.93], [-1.203, 4.139, 14.12], [-2.77, 5.371, 15.821], [0.43, 3.135, 15.815], [-4.224, 3.138, 15.878], [-1.198, 1.015, 15.997], [-5.763, 4.225, 17.88], [-2.73, 2.088, 17.933], [-1.182, 4.262, 17.853], [-4.249, 6.42, 17.868], [0.375, 3.16, 19.851], [-2.722, 5.346, 19.876], [-4.264, 3.17, 19.851], [-1.166, 0.986, 19.836], [-2.749, 2.095, 21.798], [-5.786, 4.243, 21.801], [-4.245, 6.418, 21.878], [-1.18, 4.251, 21.884]]}}], "notes_on_the_results": {"notes": ["the search could add or remove atoms at the chemical potentials given, as if from a reservoir, and the interface energy includes what that gained; had the two crystals been their only source, with pure elements left over, the same cells would give 2.47 J/m², or less if those elements reacted in turn"]}, "run_times": ["structure search with the learned potential PET-MAD (111 atoms): 489 s on 16 vCPUs (AMD EPYC).", "r²SCAN relaxation in our DFT code (111 atoms): 168 s on 16 vCPUs (Intel Xeon).", "r²SCAN single point in our DFT code (111 atoms): 259 s on 16 vCPUs (Intel Xeon)."]}